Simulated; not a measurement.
{"film": "amorphous Ga₂O₃", "atoms_in_a_cell": {"Ga": 72, "O": 108}, "method": "Plane-wave PAW calculations in our DFT code, on periodic amorphous cells of about 72 metal atoms, which a learned potential quenched and r²SCAN relaxed. The other methods are single points there, and the nuclei are at rest. DD-PBE0 has 1/ε∞ of exact exchange, and HISS is a double range-separated hybrid. DD-RSH-CAM has Thomas and Fermi's range here, counting the d shells, which isn't fitted to ε(q) as the published method's is. In the gaps that share is 0.307 and that range 1.3 Å⁻¹, while for ε∞ DD-PBE0's share is 1.11 over r²SCAN's ε∞ of the cell. The structures are from the one k-point (¼, ¼, ¼), and the levels and masses from a 2×2×2 mesh that includes Γ. Permittivities are by perturbation theory, with the field on a shifted 2×2×2 mesh. The middle of the smooth cutoff is at 540 eV, or 510 in the hybrids and 570 in TASK, and the ageing's trials were at 330.", "film's_making": "The film is modelled by 8 cubic, periodic and stoichiometric cells of 180 atoms, with no surface and no hydrogen of their own. A learned potential cooled each from a melt, at 10 K/ps from 1,900 to 700 K, at no pressure. r²SCAN relaxed the cells to zero pressure, though a cube keeps a shear stress of about 1 GPa, and aged them: it put a vacancy (neutral, and +2) or a proton at each O, or a hydride beside each metal atom, relaxed, undid that and relaxed again, and kept any form that was over 0.04 eV lower with no O–O or metal–metal bond. A wider search can still find lower ones. A sputtered or ALD film isn't made so, and its structure may differ.", "definitions": "The gap is from the highest filled level to the lowest empty one. The former is a localised tail state, so it isn't a Tauc gap. An edge's zero is the electrostatic potential within 0.5 Å of the O nuclei, less the free atom's, as a mean. It depends on the PAW datasets, so only changes between films in one method mean anything. Those aren't band offsets, since the zero moves with O's neighbours, as a core level does. The mass is the mean of three at the conduction band's minimum, with no carriers. The ions' part is harmonic and at fixed strain, and one soft mode can raise it greatly, so a film's is its cells' median. A metal atom is bonded to each O within 2.65 Å for In, 2.4 for Ga and 2.5 for Zn. The number of atoms that a state is spread over is the inverse of the sum of their shares' squares. Bragg strength is the mean of the three largest |⟨exp(ik·r)⟩|², and crystal-like atoms are counted by Steinhardt's q₆, each for the more ordered of the cations and the anions. A cell that passed 0.35 or 25% was dropped.", "known_errors": "In one cell of InGaZnO₄, Γ alone gave gaps within 0.05 eV (1.1%) of this mesh's in r²SCAN, TASK, HSE06, PBE0, DD-RSH-CAM and G₀W₀, and finer meshes raised r²SCAN's ε∞ by 0.4%. G₀W₀'s gap there, at Γ, was 21% wider from HSE06 than from r²SCAN. Before any ageing, eight cells of InGaZnO₄ that were three times as large had mean gaps at Γ 11 ± 4% narrower in r²SCAN and 7 ± 2% in HSE06 than eight of this size (with standard errors). So the gap isn't converged in size, probably since a larger cell holds a deeper tail state. In r²SCAN those cells were 1.3 ± 0.8% denser, and their mean bonds 0.1 to 0.2% longer. For ten cells drawn at random across the films, r²SCAN in VASP (at 600 eV, with its own PAW datasets) gave gaps at Γ 1.2 to 2.7% narrower than our DFT code's, and pressures of 0.8 to 1.1 GPa, which our DFT code's stiffnesses turn into 0.8 to 1.2% more volume. With harder datasets, at 750 eV and Γ alone, one of them had −0.6 GPa.", "lab_check": "Against measured films, r²SCAN's densities of InGaZnO₄, In₂O₃ and Ga₂O₃ were 2.3% off and the peaks of six bond lengths 0.9% (root mean squares), within our bars of 5 and 2%. Ten measured gaps, of eight compositions from In:Ga:Zn 1:0:1 to Ga₂O₃, were compared with the nearest of ours. On average HSE06's were 21% too narrow, which misses our bar of 15%, r²SCAN's 56%, TASK's 25% and those of G₀W₀ on r²SCAN 6%, while HISS's were 8% too wide, DD-PBE0's 9% and DD-RSH-CAM's 34%. A measured gap is an extrapolated onset, which leaves out the tail states that set these. HSE06's changes with composition were off by 18% of the measured changes (0.14 eV), within our bar of 50%. With no bar set, for InGaZnO₄ and Ga₂O₃ the root of DD-PBE0's ε∞ was 3 to 5% under the refractive index at 620 to 980 nm, and that ε∞ with the ions' part was 1 and 10% over the static permittivity. The masses and edges weren't checked.", "cell": 2, "structure_in_r²SCAN": {"cube's_side_Å": 12.8758, "positions_Å": ["Ga 6.884 4.495 12.418", "Ga 10.090 6.018 3.698", "Ga 3.897 12.546 8.638", "Ga 10.550 8.258 5.820", "Ga 10.537 8.465 8.905", "Ga 7.536 9.150 7.640", "Ga 7.378 2.014 4.509", "Ga 9.330 0.013 7.662", "Ga 1.720 2.818 6.196", "Ga 8.853 9.247 2.838", "Ga 11.970 0.259 2.889", "Ga 5.200 11.225 11.134", "Ga 8.839 0.502 2.153", "Ga 1.041 11.985 9.787", "Ga 6.288 0.829 6.881", "Ga 4.314 10.326 3.133", "Ga 0.443 8.945 9.829", "Ga 1.534 2.436 0.875", "Ga 0.119 3.358 3.554", "Ga 5.971 4.433 9.486", "Ga 7.796 2.649 8.333", "Ga 12.615 3.236 11.003", "Ga 3.183 2.462 3.774", "Ga 6.209 4.519 5.976", "Ga 9.165 2.029 11.087", "Ga 7.702 7.424 5.106", "Ga 11.499 5.651 8.580", "Ga 4.563 9.318 9.013", "Ga 5.495 0.379 2.567", "Ga 12.570 10.482 4.786", "Ga 5.212 9.677 5.767", "Ga 3.157 5.657 5.254", "Ga 6.727 7.402 1.204", "Ga 11.823 4.923 5.866", "Ga 4.917 7.400 3.769", "Ga 3.385 4.579 8.342", "Ga 7.866 9.726 10.377", "Ga 2.597 10.332 12.015", "Ga 10.343 0.697 5.098", "Ga 5.770 1.575 10.865", "Ga 11.932 8.498 2.618", "Ga 3.622 12.767 5.318", "Ga 6.956 10.781 1.138", "Ga 5.016 6.882 7.518", "Ga 6.991 4.747 2.871", "Ga 8.292 12.363 11.964", "Ga 1.106 7.625 0.120", "Ga 12.858 12.304 12.655", "Ga 10.784 11.745 10.645", "Ga 8.270 6.045 7.685", "Ga 1.905 10.387 7.219", "Ga 5.792 7.248 10.924", "Ga 8.894 7.243 11.980", "Ga 12.217 5.425 1.529", "Ga 11.321 2.222 0.716", "Ga 1.264 1.979 8.909", "Ga 3.860 7.820 0.837", "Ga 3.460 0.495 12.755", "Ga 3.253 3.215 11.221", "Ga 11.011 9.498 0.133", "Ga 11.690 10.865 7.815", "Ga 12.129 6.479 11.187", "Ga 9.961 4.447 12.439", "Ga 1.301 10.587 2.114", "Ga 9.993 3.226 3.001", "Ga 0.573 0.181 5.959", "Ga 4.751 3.129 0.933", "Ga 7.786 11.444 5.188", "Ga 11.017 2.496 8.177", "Ga 1.960 8.460 4.478", "Ga 1.348 7.091 7.248", "Ga 2.648 5.176 2.177", "O 8.024 10.669 3.580", "O 5.509 3.219 12.026", "O 7.170 1.152 2.783", "O 6.414 3.657 4.271", "O 2.834 11.225 2.745", "O 2.967 3.477 0.171", "O 11.187 4.403 4.065", "O 6.924 0.299 5.247", "O 6.349 4.095 1.301", "O 8.901 9.247 8.881", "O 12.016 0.470 1.033", "O 2.980 6.130 7.481", "O 10.351 1.380 6.895", "O 9.919 0.406 11.545", "O 2.381 3.171 7.889", "O 12.252 4.900 10.178", "O 7.746 5.678 5.860", "O 10.811 2.889 11.766", "O 12.315 2.222 9.418", "O 6.405 9.868 9.158", "O 12.870 6.064 12.860", "O 6.841 2.691 6.575", "O 10.999 4.182 7.427", "O 8.420 3.652 11.882", "O 1.568 2.320 2.737", "O 2.273 0.382 9.241", "O 2.544 8.892 0.245", "O 5.347 7.329 12.765", "O 12.556 8.660 0.811", "O 11.730 2.353 2.651", "O 10.163 12.782 3.316", "O 8.814 4.747 3.075", "O 10.252 6.025 11.594", "O 4.025 4.390 10.023", "O 12.058 11.653 6.090", "O 12.237 0.890 4.670", "O 2.116 11.949 6.074", "O 9.406 2.373 9.244", "O 4.989 6.093 5.571", "O 2.587 6.478 0.869", "O 4.817 8.639 2.187", "O 5.267 12.595 9.893", "O 3.745 8.861 4.463", "O 11.364 11.117 12.347", "O 8.301 12.074 0.954", "O 1.728 6.899 5.418", "O 10.412 9.437 1.915", "O 11.685 9.946 9.655", "O 11.894 7.363 9.507", "O 4.715 11.218 4.839", "O 0.048 3.076 0.049", "O 6.206 8.398 4.734", "O 6.450 5.519 10.884", "O 1.444 8.648 8.220", "O 1.099 9.580 5.678", "O 2.278 1.380 5.138", "O 11.272 9.109 7.259", "O 12.829 11.423 3.169", "O 6.898 7.346 7.719", "O 3.931 1.464 11.229", "O 8.746 8.517 6.170", "O 7.451 8.079 11.105", "O 3.862 3.761 2.528", "O 4.657 1.241 1.132", "O 4.536 8.677 7.173", "O 0.962 8.876 2.983", "O 4.738 7.418 9.438", "O 9.331 12.101 5.968", "O 10.761 4.340 1.217", "O 0.814 4.832 2.506", "O 3.363 6.325 3.476", "O 5.236 4.881 7.751", "O 4.528 0.407 7.030", "O 1.565 2.954 10.525", "O 0.583 11.310 8.164", "O 3.102 3.826 5.215", "O 6.201 2.593 9.374", "O 7.431 1.048 11.434", "O 6.712 10.973 12.128", "O 7.719 4.532 8.546", "O 8.941 11.102 10.804", "O 10.558 12.062 8.716", "O 0.769 7.726 11.178", "O 1.522 10.384 10.541", "O 9.993 8.641 11.810", "O 3.864 11.657 12.394", "O 7.665 0.661 8.088", "O 1.710 0.772 0.145", "O 9.872 6.637 8.291", "O 11.407 6.729 2.569", "O 4.217 9.699 10.837", "O 6.826 10.470 6.483", "O 0.403 3.808 5.332", "O 1.189 11.047 0.347", "O 6.295 6.471 2.776", "O 0.557 1.566 7.169", "O 7.585 9.044 1.396", "O 12.625 12.692 10.833", "O 9.518 2.069 1.443", "O 5.585 11.444 2.160", "O 3.479 10.770 8.252", "O 9.224 2.166 4.421", "O 10.724 6.466 5.434", "O 4.432 1.014 3.938", "O 7.903 6.227 0.318", "O 12.793 5.966 7.249", "O 8.860 7.543 3.632", "O 11.400 9.106 4.387"], "greatest_shear_stress_from_being_held_cubic_GPa": 0.6}, "network_in_r²SCAN": {"percent_of_atoms_by_their_number_of_bonds": {"Ga": {"4": 43, "5": 50, "6": 7}, "O": {"2": 3, "3": 85, "4": 12}}, "bonds'_quartiles_Å": {"Ga–O": [1.851, 1.898, 1.952]}, "percent_of_linked_polyhedra_that_share": {"a corner": 84, "an edge": 16, "a face": 0}, "radius_of_a_cell's_widest_void_to_the_nuclei_Å": 2.6, "Bragg_strength": 0.15, "percent_of_crystal-like_atoms": 0, "mean_Bader_charges_e": {"Ga": 1.98, "O": -1.32}}, "edge_states_in_HSE06": {"highest_filled": {"atoms_that_it_is_spread_over": 7, "percent_on": {"Ga": 4, "O": 96}}, "lowest_empty": {"atoms_that_it_is_spread_over": 163, "percent_on": {"Ga": 46, "O": 54}}}, "warnings_on_these_values": ["permittivities: soft_polar_mode"], "values": {"gap, in eV": {"r²SCAN": 2.5, "TASK": 3.72, "HSE06": 3.67, "HISS": 4.73, "DD-PBE0": 4.98, "DD-RSH-CAM": 5.73, "G₀W₀ on r²SCAN": 4.43}, "valence edge against a reference at the O atoms, in eV": {"r²SCAN": -10.31, "TASK": -10.87, "HSE06": -11.13, "HISS": -12.2, "DD-PBE0": -11.97, "DD-RSH-CAM": -12.7}, "conduction edge against a reference at the O atoms, in eV": {"r²SCAN": -7.82, "TASK": -7.15, "HSE06": -7.45, "HISS": -7.48, "DD-PBE0": -6.99, "DD-RSH-CAM": -6.96}, "electron's effective mass, in m₀": {"r²SCAN": 0.287, "TASK": 0.338, "HSE06": 0.301}, "optical permittivity ε∞": {"r²SCAN": 3.54, "DD-PBE0": 3.25}, "ions' part of the static permittivity": {"r²SCAN": 6.9}, "density, in g/cm³": {"r²SCAN": 5.25}, "mean Ga–O bond, in Å": {"r²SCAN": 1.915}, "mean number of bonds of Ga": {"r²SCAN": 4.64}, "mean number of bonds of O": {"r²SCAN": 3.09}}, "ageing_in_r²SCAN": {"trials": 396, "of_which_lowered_the_cell": 0, "lower_forms_taken": 0, "each_cell's_fall_in_energy_eV": [0.0], "like_trials_afterwards_at_random_sites": 24, "falls_of_over_0.04_eV_in_those": []}, "note_on_the_runs": "A run of the ageing, or of its test, holds dozens to hundreds of relaxations, of which only the longest gives the steps and atoms below. A figure in a warning there is one run's.", "run_times": ["anneals by molecular dynamics, and relaxations with a learned potential, and not DFT, 7 runs (180 atoms): 141 to 1,113 s each on one shared H100.", "r²SCAN relaxation of the atoms and the volume, in our DFT code (180 atoms): 14 s on one H200.", "r²SCAN relaxations that age the cell, in our DFT code, 2 runs (179 atoms): 85 to 1,216 s each on one H200.", "permittivities by perturbation theory, in r²SCAN and then DD-PBE0, in our DFT code (180 atoms): 178 s on one H200.", "single points in r²SCAN, TASK, HSE06, HISS, DD-PBE0, DD-RSH-CAM, with the search for lower states, in our DFT code (180 atoms): 209 s on one H200.", "G₀W₀ on r²SCAN, in our DFT code (180 atoms): 43 s on one H200.", "effective masses by perturbation theory, in r²SCAN, TASK and HSE06, in our DFT code (180 atoms): 20 s on one H200.", "r²SCAN relaxations that test the cell's ageing, in our DFT code (179 atoms): 92 s on one H200."]}